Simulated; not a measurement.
{"formula": "La2AuGa7", "space_group": "P-4m2", "property": "electric field gradients and quadrupole couplings", "method": {"name": "r²SCAN", "program": "dft", "known_error": "These runs use's own PAW data, which differ from the ground state's."}, "notes": ["The gradients are for atoms at rest. Vzz is the tensor's principal value of largest size. A coupling is the size of eQVzz/h, for the isotope's tabulated quadrupole moment Q (Stone, IAEA, INDC(NDS)-0833, 2021). A site's number counts its element's sites in the structure's order.", "Spin–orbit coupling is left out, which can move the gradients at and beside Au. In our tests it moved some heavy elements' by next to nothing, and Bi's in Bi₂Se₃ by over half."], "caution": "Some of these results are doubtful; see the notes after them.", "structure": {"cell": {"a": 4.405, "c": 10.485}, "sites": [["La", "2g", 0, 0.5, 0.2482], ["Au", "1a", 0, 0, 0], ["Ga", "1b", 0.5, 0.5, 0], ["Ga", "1c", 0.5, 0.5, 0.5], ["Ga", "1d", 0, 0, 0.5], ["Ga", "2g", 0, 0.5, 0.6319], ["Ga", "2g", 0, 0.5, 0.8678]], "relaxed_in": "r²SCAN", "starting_structure": "a calculated one from the Alexandria database"}, "values": {"sites": {"La": {"Vzz_1e21_V_per_m2": -3.22, "asymmetry": 0.75, "isotope": "139La", "quadrupole_coupling_size_MHz": 16.1, "highest_NQR_line_MHz": 3.23}, "Au": {"Vzz_1e21_V_per_m2": -18.0, "asymmetry": 0.0, "Vzz_axis": "along c", "isotope": "197Au", "quadrupole_coupling_size_MHz": 239, "highest_NQR_line_MHz": 119}, "Ga1": {"Vzz_1e21_V_per_m2": -7.16, "asymmetry": 0.0, "isotope": "69Ga", "quadrupole_coupling_size_MHz": 29.6, "highest_NQR_line_MHz": 14.8}, "Ga2": {"Vzz_1e21_V_per_m2": -6.39, "asymmetry": 0.0, "isotope": "69Ga", "quadrupole_coupling_size_MHz": 26.4, "highest_NQR_line_MHz": 13.2}, "Ga3": {"Vzz_1e21_V_per_m2": -6.85, "asymmetry": 0.0, "isotope": "69Ga", "quadrupole_coupling_size_MHz": 28.3, "highest_NQR_line_MHz": 14.2}, "Ga4": {"Vzz_1e21_V_per_m2": -0.68, "asymmetry": 0.95, "isotope": "69Ga", "quadrupole_coupling_size_MHz": 2.81, "highest_NQR_line_MHz": 1.6}, "Ga5": {"Vzz_1e21_V_per_m2": -2.85, "asymmetry": 0.29, "isotope": "69Ga", "quadrupole_coupling_size_MHz": 11.8, "highest_NQR_line_MHz": 5.98}}}, "ground_state": {"method": "r²SCAN", "program": "dft", "energy_above_hull_meV_per_atom": 17, "magnetic_order": "none"}, "notes_on_the_results": {"notes": ["By Löwdin's projections in the DFT code, Au's d orbitals hold 9.55 electrons, and dxy + dx²−y² − (dxz + dyz)/2 − dz² is +0.02, with z along the axis of Vzz. These counts move charge from anions to cations, so they compare only between sites with like neighbours, and to about 0.03 electron. A positive imbalance makes Vzz more positive, but uneven p orbitals, which aren't counted, often outweigh it.", "The gradient at Au is less sure than the known error says. Those of linear gold(I) were 11 to 38% too small, and those of square-planar gold(III) up to 1.9 mm/s off, most of all where the measured one is near zero.", "At La, Ga1, Ga2, Ga3, Ga4 and Ga5, a coarser mesh of k-points may change the gradient by up to a quarter, or by 0.04 × 10²¹ V/m² where it is small.", "Where the asymmetry is near 1, Vzz's sign and axis say little.", "The remaining notes are on the crystal's structure and ground state.", "The crystal lies 17 meV per atom above another structure of this formula, one from the Materials Project in space group P4mm."]}, "run_times": {"this_property": ["r²SCAN single point with electric field gradients (10 atoms, 1,960 k-points): 3.2 min on 4 vCPUs (Intel Xeon).", "r²SCAN single point with electric field gradients on a coarser k-mesh as a check (10 atoms, 968 k-points): 56 s on 4 vCPUs (Intel Xeon).", "r²SCAN single point (10 atoms, 432 k-points): 42 s on 4 vCPUs (AMD EPYC).", "Together these used 19 vCPU-minutes."]}}